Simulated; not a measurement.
{"material": "amorphous SiO₂/largely crystalline HfO₂ with an oxide layer of 50% La and 50% Sr", "family": "dipole layers between amorphous silica and largely crystalline hafnia", "design": {"dopant": "La", "codopant": "Sr", "share": 50}, "added_cations_1e14_per_cm2": {"La": 3.63, "Sr": 3.63}, "method": "Learned potentials made this structure. NEP89 quenched the two films, and PET-MAD relaxed them, and then, with every mass set to 25 u, melted the middle of the stack at 5000 K, held it at 3200 K for 4.5 ps, cooled it to 1400 K in 9 ps and then to 100 K, and relaxed it. r²SCAN at 500 eV (PAW, Γ point, dipole correction) then relaxed it for up to 12 steps, towards 0.12 eV/Å. Atoms tagged 0 stayed where the potentials put them, and those tagged 2 moved as one body. The undoped stacks' and crystalline oxides' values were calculated beforehand in the DFT code, with the same PAW files. A threshold shift is the vacuum step of a blank, which is the same stack with a layer of HfO₂, less this stack's.", "check_against_measurements": "This method missed its check: for six elements, differences between mean shifts were 0.32 V off, where 0.25 was allowed and predicting no change gives 0.44. That supports a large change's direction, and not its size. The other quantities are unchecked. Measured with Sr alone, in other stacks: the most negative of five caps of unknown dose (Kirsch et al., Applied Physics Letters, 2008), whose shifts were 0.25 to 0.6 V in size (Sivasubramani et al., VLSI Symposium 2007).", "limits": "There is no silicon channel, gate metal or fixed charge, and the layer was put at the interface by hand. The potentials have no explicit long-range electrostatics. PET-MAD's energies favour large dipoles more than r²SCAN's do, so it probably exaggerates differences between layers. The slab's free faces can set its gap. The melt's height is fixed by an assumed volume for each oxide, which the added thickness mostly repeats.", "note": "This is one small glass. Its step scatters from glass to glass by 0.6 to 1.2 V, depending on the layer, so only the mean of many is a prediction. A state's shares are as the DFT code divides it among the atoms, and another division would give other shares.", "zero_of_the_shifts": "The blank only adds HfO₂ to HfO₂, which should shift nothing, yet its vacuum step lies 0.26 ± 0.05 V from that of the stack with no layer, for an unknown cause. So the zero of these shifts is unsure by about that much, and those from the blank were mostly more negative than the measured ones.", "threshold_shift_of_all_cells_V": {"mean": -0.976, "standard_error": 0.083, "cells": 127, "mean_from_the_stack_with_no_layer": -0.716}, "r2SCAN": {"vacuum_step_hafnia_less_silica_eV": -0.793, "slab_gap_eV": 4.181, "highest_filled_state_shares": {"O": 0.95, "Si": 0.0, "Hf": 0.05, "La": 0.0, "Sr": 0.0}, "lowest_empty_state_shares": {"O": 0.5, "Si": 0.04, "Hf": 0.06, "La": 0.32, "Sr": 0.08}, "threshold_shift_V": -0.214, "largest_force_left_eV_per_angstrom": 0.108, "dopants": {"La": {"effective_coordination_number": 5.12, "oxygen_bond_angstrom": 2.412, "share_of_its_oxygens_on_Si": 0.27, "share_of_its_oxygens_on_Hf": 0.73}, "Sr": {"effective_coordination_number": 5.35, "oxygen_bond_angstrom": 2.551, "share_of_its_oxygens_on_Si": 0.24, "share_of_its_oxygens_on_Hf": 0.76}}, "Si_O_Si_bridges": 45, "oxygens_on_one_Si": 6, "O_O_bonds": 0}, "structure_from_the_learned_potentials": {"cell_angstrom": [10.5, 10.5, 29.0], "elements": "O Si O Si O O O O O O Si O Si O O O O Si O Si O O O Si O O Si O O O O Si Si Si O O Si O Si O O O O O O O Si Si Si O Si O Si Si O Si O O O O Si O Si Si O O O O O O Si O O Hf O O Hf Hf Hf Hf O Hf O O Hf O Hf Hf Hf Hf O Hf O O O Hf O O Hf Hf O O O O O O O O O O O Hf Hf O O O O O Hf O Hf Hf O Hf Hf O O O Hf O O O O O O O Hf O O O O O O O La O Sr O O Sr O La Sr Sr O O O O O La La O", "tags": "011100111010010010100100011001100000111000110001110100000111101111111011211212222112122221111221122112222122121211212221211211122221121111121211111111111111111111", "positions_angstrom": [[3.092, 1.121, 7.461], [0.227, 8.044, 12.644], [2.798, 5.949, 9.959], [4.721, 9.735, 12.26], [2.183, 6.984, 5.67], [3.866, 6.94, 7.711], [2.027, 2.327, 9.407], [9.792, 8.206, 9.694], [5.773, 0.16, 11.407], [9.058, 6.115, 8.379], [1.809, 10.324, 11.17], [5.565, 9.463, 7.303], [1.804, 0.98, 8.427], [0.094, 5.723, 10.26], [3.583, 2.873, 5.647], [0.832, 9.074, 6.308], [9.718, 3.194, 10.137], [8.568, 6.41, 6.869], [1.714, 10.29, 9.546], [7.041, 9.083, 7.864], [3.903, 4.361, 7.944], [9.252, 7.731, 12.12], [1.005, 6.893, 7.982], [4.42, 4.039, 6.43], [9.868, 6.897, 5.979], [3.522, 5.798, 12.509], [7.358, 0.62, 11.325], [9.535, 0.22, 5.3], [8.294, 2.97, 7.93], [9.27, 1.236, 18.191], [3.29, 9.835, 11.542], [8.001, 0.454, 5.833], [0.483, 0.132, 6.035], [3.167, 1.306, 5.856], [6.786, 10.088, 5.095], [8.024, 4.979, 6.246], [2.29, 5.771, 11.478], [6.015, 5.559, 12.2], [6.594, 5.618, 10.644], [7.524, 7.674, 7.111], [7.779, 2.079, 5.654], [0.487, 0.898, 7.482], [7.259, 8.922, 9.438], [7.604, 6.837, 10.639], [7.997, 10.326, 7.362], [5.934, 3.531, 6.637], [3.774, 6.914, 6.066], [8.184, 2.996, 9.551], [2.385, 2.621, 10.977], [0.3, 8.111, 14.255], [7.532, 3.424, 6.578], [4.32, 3.364, 15.118], [3.947, 5.738, 8.817], [5.308, 9.598, 5.706], [4.627, 8.132, 5.354], [0.841, 7.464, 6.458], [4.285, 0.281, 5.288], [7.605, 1.555, 10.012], [5.126, 8.122, 12.303], [8.266, 9.793, 11.454], [10.299, 4.374, 11.082], [4.343, 5.45, 5.602], [10.303, 6.803, 9.094], [4.914, 6.561, 12.926], [5.348, 5.821, 9.625], [1.295, 6.842, 12.164], [1.559, 4.14, 11.344], [0.753, 9.463, 12.002], [7.649, 1.565, 12.622], [1.712, 0.873, 5.224], [8.393, 8.307, 10.638], [3.83, 2.735, 11.584], [3.725, 3.024, 21.898], [9.661, 8.818, 15.969], [2.517, 6.632, 18.339], [8.925, 8.271, 23.853], [8.237, 1.75, 16.44], [10.222, 3.019, 23.481], [2.311, 8.272, 22.38], [4.974, 3.02, 23.482], [6.446, 10.02, 22.09], [8.997, 9.968, 19.65], [0.452, 10.109, 19.303], [8.974, 6.519, 21.895], [6.51, 8.212, 18.196], [8.925, 1.273, 23.852], [10.222, 6.519, 23.48], [10.223, 10.019, 23.482], [7.559, 1.27, 22.377], [1.09, 8.179, 18.924], [10.035, 8.145, 20.167], [3.901, 2.989, 19.765], [10.467, 6.234, 18.697], [8.974, 10.019, 21.895], [3.676, 8.273, 23.856], [8.698, 2.898, 19.57], [9.194, 0.204, 15.338], [3.676, 4.776, 23.857], [2.31, 4.773, 22.381], [4.004, 6.549, 19.677], [4.778, 10.387, 13.743], [0.866, 4.77, 23.903], [3.676, 1.273, 23.855], [8.926, 4.772, 23.853], [1.197, 6.522, 22.092], [9.127, 3.071, 15.322], [8.976, 3.02, 21.894], [6.119, 8.269, 23.901], [7.908, 1.176, 20.298], [6.447, 3.019, 22.092], [2.559, 4.797, 20.223], [4.973, 10.019, 23.482], [2.382, 3.342, 15.517], [2.6, 8.265, 20.304], [6.118, 1.27, 23.903], [5.014, 6.749, 17.812], [1.197, 3.02, 22.093], [1.197, 10.022, 22.093], [7.56, 4.77, 22.377], [5.036, 4.67, 19.404], [2.309, 1.271, 22.381], [8.788, 6.575, 19.756], [8.419, 9.174, 17.796], [7.559, 8.27, 22.378], [3.87, 10.131, 19.78], [8.02, 4.731, 20.25], [4.885, 1.304, 19.131], [3.725, 10.021, 21.897], [4.973, 6.519, 23.481], [6.446, 6.52, 22.09], [3.726, 6.523, 21.897], [0.089, 3.395, 19.072], [1.344, 4.833, 16.437], [0.868, 8.27, 23.905], [5.065, 8.456, 19.658], [2.566, 1.328, 20.253], [1.387, 4.829, 18.457], [7.55, 6.458, 18.142], [0.819, 8.436, 16.95], [0.868, 1.269, 23.905], [7.585, 3.186, 17.896], [6.118, 4.769, 23.903], [8.441, 7.417, 15.481], [7.602, 8.323, 20.148], [5.448, 2.328, 13.397], [2.095, 1.476, 15.981], [10.01, 5.408, 14.744], [5.036, 6.781, 14.502], [9.638, 4.328, 12.505], [3.381, 7.843, 16.319], [2.927, 9.842, 18.087], [1.19, 1.31, 18.11], [4.505, 0.832, 16.584], [6.662, 8.74, 14.533], [2.864, 3.243, 18.042], [1.524, 1.379, 11.705], [5.643, 9.156, 16.682], [1.216, 3.379, 13.993], [6.505, 1.632, 15.561], [10.016, 1.938, 13.531], [6.126, 4.842, 17.295], [7.293, 4.194, 10.224]]}, "structure_after_r2SCAN": {"cell_angstrom": [10.5, 10.5, 29.0], "elements": "O Si O Si O O O O O O Si O Si O O O O Si O Si O O O Si O O Si O O O O Si Si Si O O Si O Si O O O O O O O Si Si Si O Si O Si Si O Si O O O O Si O Si Si O O O O O O Si O O Hf O O Hf Hf Hf Hf O Hf O O Hf O Hf Hf Hf Hf O Hf O O O Hf O O Hf Hf O O O O O O O O O O O Hf Hf O O O O O Hf O Hf Hf O Hf Hf O O O Hf O O O O O O O Hf O O O O O O O La O Sr O O Sr O La Sr Sr O O O O O La La O", "tags": "011100111010010010100100011001100000111000110001110100000111101111111011211212222112122221111221122112222122121211212221211211122221121111121211111111111111111111", "positions_angstrom": [[3.092, 1.121, 7.461], [0.254, 7.94, 12.567], [2.781, 5.904, 9.917], [4.72, 9.56, 12.173], [2.183, 6.984, 5.67], [3.866, 6.94, 7.711], [2.002, 2.306, 9.399], [9.831, 8.153, 9.7], [5.783, 0.006, 11.344], [9.058, 6.115, 8.379], [1.841, 10.206, 11.094], [5.565, 9.463, 7.303], [1.804, 0.98, 8.427], [0.094, 5.602, 10.204], [3.583, 2.873, 5.647], [0.832, 9.074, 6.308], [9.722, 3.06, 10.116], [8.568, 6.41, 6.869], [1.74, 10.233, 9.477], [7.041, 9.083, 7.864], [3.903, 4.361, 7.944], [9.257, 7.66, 12.092], [1.005, 6.893, 7.982], [4.42, 4.039, 6.43], [9.868, 6.897, 5.979], [3.519, 5.648, 12.44], [7.352, 0.515, 11.239], [9.535, 0.22, 5.3], [8.294, 2.97, 7.93], [9.235, 0.744, 17.939], [3.301, 9.646, 11.436], [8.001, 0.454, 5.833], [0.483, 0.132, 6.035], [3.167, 1.306, 5.856], [6.786, 10.088, 5.095], [8.024, 4.979, 6.246], [2.283, 5.663, 11.421], [6.038, 5.421, 12.136], [6.616, 5.552, 10.594], [7.524, 7.674, 7.111], [7.779, 2.079, 5.654], [0.487, 0.898, 7.482], [7.284, 8.892, 9.426], [7.604, 6.788, 10.611], [7.997, 10.326, 7.362], [5.934, 3.531, 6.637], [3.774, 6.914, 6.066], [8.185, 2.916, 9.538], [2.405, 2.54, 10.964], [0.408, 7.982, 14.156], [7.532, 3.424, 6.578], [4.35, 3.16, 15.092], [3.947, 5.738, 8.817], [5.308, 9.598, 5.706], [4.627, 8.132, 5.354], [0.841, 7.464, 6.458], [4.285, 0.281, 5.288], [7.568, 1.47, 9.937], [5.127, 7.952, 12.212], [8.309, 9.732, 11.421], [10.307, 4.259, 11.042], [4.343, 5.45, 5.602], [10.321, 6.748, 9.095], [4.917, 6.395, 12.84], [5.356, 5.804, 9.604], [1.312, 6.766, 12.058], [1.574, 4.047, 11.297], [0.753, 9.38, 11.926], [7.644, 1.473, 12.522], [1.712, 0.873, 5.224], [8.423, 8.24, 10.621], [3.865, 2.642, 11.522], [3.698, 2.489, 21.636], [9.652, 8.469, 15.799], [2.476, 6.107, 18.119], [8.898, 7.736, 23.59], [8.218, 1.373, 16.234], [10.195, 2.484, 23.218], [2.284, 7.737, 22.118], [4.947, 2.485, 23.22], [6.419, 9.485, 21.828], [8.955, 9.452, 19.406], [0.412, 9.573, 19.059], [8.947, 5.984, 21.633], [6.473, 7.694, 17.949], [8.898, 0.738, 23.59], [10.195, 5.984, 23.218], [10.196, 9.484, 23.219], [7.532, 0.735, 22.115], [1.017, 7.616, 18.722], [9.952, 7.622, 19.927], [3.846, 2.467, 19.522], [10.424, 5.688, 18.501], [8.947, 9.484, 21.633], [3.649, 7.738, 23.594], [8.683, 2.382, 19.347], [9.129, -0.166, 15.113], [3.649, 4.241, 23.594], [2.283, 4.238, 22.119], [3.97, 6.048, 19.43], [4.749, 10.193, 13.656], [0.839, 4.235, 23.641], [3.649, 0.738, 23.593], [8.898, 4.236, 23.591], [1.17, 5.987, 21.83], [9.15, 2.7, 15.166], [8.949, 2.485, 21.632], [6.092, 7.734, 23.638], [7.87, 0.653, 20.039], [6.42, 2.484, 21.83], [2.515, 4.25, 19.985], [4.946, 9.484, 23.22], [2.38, 2.961, 15.37], [2.562, 7.768, 20.042], [6.091, 0.734, 23.641], [4.968, 6.256, 17.562], [1.169, 2.485, 21.831], [1.17, 9.487, 21.83], [7.533, 4.235, 22.115], [4.962, 4.153, 19.158], [2.282, 0.736, 22.119], [8.718, 6.039, 19.49], [8.363, 8.703, 17.556], [7.532, 7.735, 22.115], [3.84, 9.63, 19.512], [7.974, 4.205, 20.005], [4.857, 0.814, 18.883], [3.698, 9.486, 21.635], [4.946, 5.984, 23.219], [6.419, 5.984, 21.828], [3.698, 5.988, 21.634], [0.072, 2.849, 18.849], [1.302, 4.403, 16.249], [0.84, 7.735, 23.642], [5.014, 7.946, 19.401], [2.531, 0.802, 19.983], [1.342, 4.302, 18.263], [7.528, 5.953, 17.84], [0.773, 7.928, 16.774], [0.84, 0.734, 23.642], [7.58, 2.752, 17.684], [6.091, 4.234, 23.64], [8.487, 7.09, 15.194], [7.54, 7.793, 19.875], [5.472, 2.126, 13.306], [2.023, 1.066, 15.667], [9.97, 5.08, 14.689], [5.057, 6.57, 14.408], [9.65, 4.207, 12.456], [3.329, 7.419, 16.117], [2.934, 9.395, 17.794], [1.156, 0.771, 17.845], [4.456, 0.364, 16.324], [6.721, 8.516, 14.367], [2.813, 2.727, 17.77], [1.594, 1.252, 11.654], [5.633, 8.746, 16.49], [1.262, 3.065, 13.808], [6.457, 1.33, 15.392], [10.086, 1.584, 13.409], [5.985, 4.287, 17.026], [7.309, 4.135, 10.174]]}, "run_times": ["melt and quench of 2 cells with the learned potential PET-MAD, 64 runs (162 atoms): 2,197 to 5,242 s each on 4 vCPUs (AMD EPYC, Intel Xeon).", "r²SCAN relaxation, 128 runs (162 atoms): 117 to 1,333 s each on 16 vCPUs (AMD EPYC, Intel Xeon).", "HSE06 single point, 4 runs (162 atoms): 443 to 691 s each on 16 vCPUs (AMD EPYC)."]}